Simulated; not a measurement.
{"formula": "EuMg2Si2", "space_group": "I4/mmm", "property": "Mössbauer parameters", "of": {"nucleus": "151Eu"}, "method": {"name": "r²SCAN", "program": "dft", "known_error": "In our tests its isomer shifts missed 26 measured ones by 1.3 mm/s on average, of a range of 14."}, "notes": ["The parameters are for atoms at rest. Velocities are for the γ ray of 21.54 keV. The coupling is eQVzz, for the ground level's tabulated quadrupole moment Q of +903 mb (Stone, IAEA, INDC(NDS)-0833, 2021).", "The isomer shift is against EuF₃, from the density at the nucleus by a straight line that is fitted to the measured shifts of 26 sites. It spreads the shifts of Eu(II) about half as widely again as they are measured. For Eu(III) it has held only in oxides and a fluoride. Beside Cl and Br, r²SCAN left that ion partly divalent, and its shift 4 mm/s too low. We haven't compared this nucleus's calculated couplings with measured ones.", "Spin–orbit coupling is left out, which can move the gradients at and beside Eu. In our tests it moved some heavy elements' by next to nothing, and Bi's in Bi₂Se₃ by over half.", "The gradients are those of the magnetic state, whose order, uneven filling of the orbitals or slight distortion can give a site a gradient or an asymmetry that the structure's symmetry forbids.", "In a metal, Eu that is really trivalent or of intermediate valence can come out too nearly divalent, with a shift that is several mm/s too low.", "The remaining notes are on the crystal's structure and ground state.", "r²SCAN puts Eu's filled 4f levels too high, which narrows the gap of a compound of divalent Eu or closes it, and its volume can be 5% too small.", "r²SCAN can choose the wrong magnetic order in a metal."], "caution": "The crystal's structure or ground state is in some doubt; see the notes after the results.", "values": {"sites": {"Eu": {"isomer_shift_mm_per_s": -9.9, "quadrupole_coupling_mm_per_s": 5.42, "Vzz_1e21_V_per_m2": 4.31, "asymmetry": 0, "Vzz_axis": "along c"}}}, "structure": {"cell": {"a": 4.375, "c": 11.231}, "sites": [["Eu", "2a", 0, 0, 0], ["Mg", "4d", 0, 0.5, 0.25], ["Si", "4e", 0, 0, 0.3937]], "relaxed_in": "r²SCAN", "starting_structure": "a calculated one from the Alexandria database"}, "ground_state": {"method": "r²SCAN", "program": "dft", "energy_above_hull_meV_per_atom": 6, "magnetic_order": "ferromagnetic"}, "notes_on_the_results": {"notes": ["No hyperfine field is given, since in our tests at Eu and Gd its contact part was 3 to 8 times the whole measured field.", "The remaining notes are on the crystal's structure and ground state.", "Learned potentials relaxed some other structures of this formula and put them higher, and DFT didn't calculate them, so one may still be lower."]}, "run_times": {"this_property": ["r²SCAN single point with electric field gradients (5 atoms, 4,000 k-points, spin-polarised): 36 s on 16 vCPUs (Intel Xeon).", "r²SCAN single point with electric field gradients (5 atoms, 1,728 k-points, spin-polarised): 61 s on 4 vCPUs (Intel Xeon).", "Together these used 14 vCPU-minutes."]}}